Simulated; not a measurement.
{"formula": "Cu3ReCl2F6", "space_group": "C2/m", "property": "Bader charges", "method": {"name": "r²SCAN+rVV10, with Bader's analysis of the density", "program": "our DFT code", "known_error": "In our tests on over 100 crystals, our DFT code's and VASP's mean charges of an element differed by 0.01 e in the median, and by about 0.3 e at most, in perchlorates, where our DFT code's match a calculation with all the electrons."}, "notes": ["Sites are numbered by element in the order of the structure's list, and are given only where an element's atoms differ by 0.05 e or more.", "A Bader charge is not an oxidation state: in a salt it's usually smaller, and in an alloy it also counts how the atoms share the space.", "Our own script averages the atoms' charges, and gives any maximum of the density on a bond between two like atoms of a non-metal or metalloid to those atoms.", "Electrons between the atoms, as in an electride, count as an atom's unless the density has a maximum there.", "The values leave out spin–orbit coupling.", "The remaining notes are on the crystal's structure and ground state.", "r²SCAN binds monovalent Cu in halides too weakly against divalent Cu and the metal, by 0.3 to 0.5 eV for each Cu atom in our tests against measurement. So it makes the real CuCl, CuBr and CuI unstable, and halides with less Cu too stable.", "Without a U, r²SCAN+rVV10 can turn an insulating oxide or halide with moments into a metal.", "The magnetic orders were compared without spin–orbit coupling, which is strong on Re, and can change which is lowest.", "r²SCAN+rVV10 can give a metal moments that are too large, or that the real one lacks, and can choose the wrong order."], "values": {"mean_charges_e": {"Cu": 0.88, "Re": 2.59, "Cl": -0.55, "F": -0.69}, "charges_of_unlike_sites_e": {"Cu1": 1.14, "Cu2": 0.75}, "mean_basin_volumes_Å3": {"Cu": 13.0, "Re": 11.4, "Cl": 24.5, "F": 13.0}}, "structure": {"cell": {"a": 13.493, "b": 5.791, "c": 4.534, "beta": 91.05}, "sites": [["Cu", "2a", 0, 0, 0], ["Cu", "4f", 0.25, 0.25, 0.5], ["Re", "2d", 0, 0.5, 0.5], ["Cl", "4i", 0.1944, 0, 0.1881], ["F", "4i", 0.3801, 0, 0.7227], ["F", "8j", 0.056, 0.2497, 0.7414]], "relaxed_in": "r²SCAN+rVV10", "starting_structure": "a calculated one from the Alexandria database"}, "ground_state": {"method": "r²SCAN+rVV10", "program": "our DFT code", "energy_above_hull_meV_per_atom": 35, "magnetic_order": "ferrimagnetic"}, "notes_on_the_results": {"notes": ["The remaining notes are on the crystal's structure and ground state.", "The ground state's Fermi level lies about 0.3 eV below a gap of about 1.4 eV, with 1 hole between them for every 12 atoms."]}, "run_times": {"this_property": ["Our DFT code, r²SCAN+rVV10 single point with Bader charges (12 atoms, 540 k-points, spin-polarised): 2.3 min on 16 vCPUs (Intel Xeon)."]}}